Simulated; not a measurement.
{"formula": "CsPrCr2O8", "space_group": "P-3m1", "property": "relaxed structure and formation energy", "method": {"name": "r²SCAN", "program": "our DFT code", "known_error": "On compounds of trivalent lanthanides with 4f in the core in our tests, it missed measured volumes by 1.5% and five formation enthalpies by 0.1 eV per atom on average. Its competing phases and elements may have used any of our builds. Put on one zero, their energies agreed within 0.13 meV per atom in nine of ten, but about one magnetic run in fifty ended in another state."}, "notes": ["A learned potential took the relaxation's first steps, and DFT finished it. No distortion of lower symmetry was looked for, except any that an order of spins or orbitals brings, so the crystal may be unstable against one.", "The hull is built from a list of measured and predicted phases of these elements, in the same method. Most of those were relaxed by a learned potential and then loosely by DFT, which in a few left the potential's cell as it was.", "A label such as O1 counts that element's sites, in the structure's order.", "Our list of phases has no other structure of this formula, so none was compared.", "Pr is calculated as trivalent, with its 4f electrons held in the core, so their moment and levels are left out. Its PAW file is pslibrary's, regenerated with an added f projector that was set by agreement with VASP.", "Holding 4f in the core leaves false steps in formation energy from one lanthanide to the next. In our tests against measurement, and relative to La₂O₃, the sesquioxides in plain r²SCAN are bound too weakly by 0.4 eV for each Pr, 0.25 for Nd and 0.1 for Sm, and too strongly by up to 0.1 for Tb to Er and 0.2 for Tm. Gd's and Lu's, with 4f in the valence, are 0.15 and 0.2 too weak on that scale. The steps are smaller in alloys. The energy above the hull mostly cancels these steps. A frozen 4f shell overstates the lanthanides' contraction. In our r²SCAN tests against measured cells, insulators' volumes were typically 2% too large with Pr or Nd and 1 to 2% too small with Dy to Tm, against 0.5% too large with Y, La or Lu. Pr's filled 4f level can really lie above the anions' bands, and narrow the gap greatly. Pr₂O₃'s measured optical gap is 3.9 eV (quoted by Boust et al., arXiv:2110.00400), while in our test HSE06 gave 5.3 with Pr's 4f shell frozen.", "The gap in r²SCAN is usually too narrow, unless a real 4f level lies inside it."], "values": {"formation_energy_eV_per_atom": -2.366, "energy_above_hull_meV_per_atom": 1, "band_gap_eV": 3.02, "gap_is_direct": true, "least_direct_gap_eV": 3.02, "density_g_per_cm3": 3.34, "volume_Å3_per_atom": 20.95, "magnetic_order_without_4f_moments": "none", "dimensions_of_bonding": 3, "is_polar": false, "nearest_neighbours_Å": {"Cr–O": 1.6, "Pr–O": 2.37, "Cs–O": 3.26}, "neighbours": {"Cs": "12 O (6 at 3.26 and 6 at 3.44 Å)", "Pr": "6 O at 2.37 Å [PrO₆ octahedron, angles 84 to 96°]", "Cr": "4 O (1 at 1.60 and 3 at 1.65 Å) [CrO₄ tetrahedron]", "O1": "1 Cr at 1.60 Å and 3 Cs at 3.44 Å", "O2": "1 Cr at 1.65 Å, 1 Pr at 2.37 Å and 1 Cs at 3.26 Å"}, "shortest_distances_of_other_pairs_Å": {"Pr–Cr": 3.97}, "lowest_mixture_of_other_formulas": [{"formula": "Pr2Cr3O12", "space_group": "Fddd", "share_of_atoms": 0.708, "formation_energy_eV_per_atom": -2.448, "structure_is_by_analogy": true}, {"formula": "Cs2CrO4", "space_group": "Pnma", "share_of_atoms": 0.292, "formation_energy_eV_per_atom": -2.168, "structure_is_from": "the Materials Project"}], "energy_above_that_mixture_meV_per_atom": 1}, "structure": {"cell": {"a": 5.883, "c": 8.387}, "sites": [["Cs", "1a", 0, 0, 0], ["Pr", "1b", 0, 0, 0.5], ["Cr", "2d", "1/3", "2/3", 0.2559], ["O", "2d", "1/3", "2/3", 0.0656], ["O", "6i", 0.1801, 0.8199, 0.3209]], "relaxed_in": "r²SCAN", "before_relaxation": {"source": "a calculated one from the Alexandria database", "space_group": "P-3m1", "cell": {"a": 5.939, "c": 8.581}, "sites": [["Cs", "1a", 0, 0, 0], ["Pr", "1b", 0, 0, 0.5], ["Cr", "2d", "1/3", "2/3", 0.2615], ["O", "2d", "1/3", "2/3", 0.0723], ["O", "6i", 0.1793, 0.8207, 0.326]]}}, "notes_on_the_results": {"notes": ["Through its 6 O, Pr shares corners with 6 Cr. Through its 4 O, Cr shares corners with 3 Pr. That count leaves out Cs.", "The formation energy is relative to bcc Cs, double hcp Pr, antiferromagnetic bcc Cr and O₂ molecules.", "No moments survive from a start with parallel spins.", "The band gap is direct, at Γ."]}, "run_times": {"relaxation_and_ground_state": ["The learned potential PET-OMat, first guess at the structure, which DFT may not use (12 atoms): 11 s on 4 vCPUs (AMD EPYC).", "Our DFT code, r²SCAN single point, 2 runs (12 atoms): 9 s (240 k-points) and 16 s (36 k-points, spin-polarised) on 4 vCPUs (Intel Xeon).", "Our DFT code, r²SCAN relaxation (12 atoms, 36 k-points, 7 steps): 19 s on 4 vCPUs (Intel Xeon).", "Our DFT code, r²SCAN single point with band energies, 2 runs (12 atoms, 36 k-points): 5 s (bands at 3 k-points) and 16 s (bands at 46 k-points) on 4 vCPUs (Intel Xeon).", "Together these used 5.1 vCPU-minutes."]}}